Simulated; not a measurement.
{"formula": "ZnTe", "space_group": "P6_3mc", "property": "band gap under pressure", "method": {"name": "r²SCAN+rVV10, from cells of slightly less and more volume with the shape and atoms relaxed, at 0 K", "program": "dft", "known_error": "In our tests of r²SCAN on nine mostly stiff crystals without moments, the gap's dE/d ln V was on average 1.0 eV from the measured one and its dE/dP 7 meV per GPa, though a soft crystal's error per GPa can be many times that."}, "notes": ["The slopes leave out spin–orbit coupling, which can change them.", "The remaining notes are on the crystal's structure and ground state.", "A real form can lie above another if it is made at high pressure or temperature. DFT can also misrank two forms, as r²SCAN puts rutile above anatase, and hcp Co above bcc.", "The gap in r²SCAN+rVV10 is typically 20 to 30% too narrow, by our tests.", "With spin–orbit coupling a gap in r²SCAN+rVV10 is usually too narrow, so it needn't be nearer the real one than the gap without."], "structure": {"cell": {"a": 4.288, "c": 7.066}, "sites": [["Zn", "2b", "1/3", "2/3", 0], ["Te", "2b", "1/3", "2/3", 0.3732]], "relaxed_in": "r²SCAN+rVV10", "starting_structure": "a measured one from the Crystallography Open Database"}, "values": {"gap_slope_with_pressure_meV_per_GPa": 97.6, "gap_slope_with_log_volume_eV": -5.07, "least_direct_gap_slope_with_log_volume_eV": -5.07, "hydrostatic_bulk_modulus_GPa": 51.9}, "measured": ["Measured on ZnTe (cubic ZnS type, F-43m): bulk modulus 51 GPa (mean cation polyhedral modulus, equals crystal's by symmetry).", "Measured on ZnTe (zincblende, F-43m): bulk modulus 51 GPa.", "Measured on ZnTe (F-43m): bulk modulus 51 GPa.", "Measured on ZnTe (F-43m): pressure slope of the gap 83 meV/GPa (direct).", "Measured on ZnTe (F-43m): pressure slope of the gap 83 meV/GPa."], "ground_state": {"method": "r²SCAN+rVV10", "program": "dft", "energy_above_hull_meV_per_atom": 6, "band_gap_eV": 1.88, "band_gap_with_spin_orbit_eV": 1.6, "magnetic_order": "none"}, "notes_on_the_results": {"notes": ["With 2% less and more volume (steps of 0.02 in ln V), and the shape and atoms relaxed, the pressure changes by +1.09 and −0.99 GPa, which is a bulk modulus of 51.9 GPa. Each 1% of volume changes a by 0.34% and c by 0.31%.", "The r²SCAN+rVV10 gap changes by +102 meV when squeezed and by −101 meV when stretched, so dE/d ln V is −5.07 eV and dE/dP is 97.6 meV per GPa.", "The gap stays direct, so the least direct gap has nearly the same slope.", "The remaining notes are on the crystal's structure and ground state.", "The crystal lies 6 meV per atom above another structure of this formula, a measured one (COD 1523214) in space group F-43m."]}, "run_times": {"this_property": ["r²SCAN+rVV10 relaxation in a fixed cell, 5 runs (4 atoms, 486 k-points): from 8 s (1 step) to 23 s (3 steps) on 4 vCPUs (AMD EPYC), summing to 74 s.", "r²SCAN+rVV10 single point with band energies, 3 runs (4 atoms, 108 k-points, bands at 39 k-points): 5 s each on 4 vCPUs (AMD EPYC), summing to 15 s.", "Together these used 5.9 vCPU-minutes."]}}